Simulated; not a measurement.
{"formula": "Ru2NbIn", "space_group": "P4/mmm", "property": "orbital make-up of the electronic states", "method": {"name": "r²SCAN, with Löwdin's projections of the states", "program": "our DFT code", "known_error": "In our tests on 61 crystals, our DFT code and VASP agreed within 0.05 eV on a centre and 1 point on a share nine times in ten, but another choice of orbitals often changes a share by 10 to 60% of itself, and typically moves a centre by 0.1 eV, or by 0.3 for an early metal's d and 0.7 for a metal's p."}, "notes": ["Our DFT code projects the states on free atoms' orbitals, made orthogonal by Löwdin's method, and our own script averages over energy, so counts and shares are approximate.", "A shell's centre is the mean energy of the middle 80% of its filled states, over all its element's atoms, and its marks are the means around their 10% and 90% points. Its count includes its share of the bonds, so a formally empty shell has one too.", "Energies are from the Fermi level, and states are counted down to −12 eV, or −17 for Nb 4d, In 5s and In 5p. A shell may have gaps between its marks, so its centre is a mean and needn't be a level. Weight in a distant band can pull a mark far out, and the centre too.", "Densities of states are of both spins, and are converged to about 5%, except beside narrow peaks and in dips. Those at the Fermi level are averaged over about 0.1 eV, so beside a steep edge they take in its tail.", "The rest of the states lies in shells that aren't named, such as most elements' outer s, or in no orbital, as between the atoms. Most metals' empty p shells aren't projected on, so their neighbours' counts and shares take in part of that weight.", "These states are calculated without spin–orbit coupling, which would split In 5p."], "structure": {"cell": {"a": 3.192, "c": 6.336}, "sites": [["Ru", "2g", 0, 0, 0.2335], ["Nb", "1c", 0.5, 0.5, 0], ["In", "1d", 0.5, 0.5, 0.5]], "relaxed_in": "r²SCAN", "starting_structure": "a calculated one from the Open Quantum Materials Database"}, "values": {"filled_shells": {"Ru 4d": {"electrons_per_atom": 7.4, "centre_eV": -3.01, "lower_mark_eV": -4.9, "upper_mark_eV": -1.4}, "Nb 4d": {"electrons_per_atom": 3.9, "centre_eV": -3.77, "lower_mark_eV": -5.3, "upper_mark_eV": -1.8}, "In 5s": {"electrons_per_atom": 1.0, "centre_eV": -7.23, "lower_mark_eV": -9.4, "upper_mark_eV": -3.6}, "In 5p": {"electrons_per_atom": 2.1, "centre_eV": -4.18, "lower_mark_eV": -7.6, "upper_mark_eV": -1.6}}, "states_at_the_fermi_level_per_eV_per_atom": 0.35, "mean_states_per_eV_per_atom_in_ranges_from_the_fermi_level": {"−1.5 to 0 eV": 0.43, "−0.3 to 0 eV": 0.13, "0 to 0.3 eV": 0.79, "0 to 1.5 eV": 1.06}, "shares_at_the_fermi_level_percent": {"Ru 4d": 60, "Nb 4d": 32, "In 5p": 3, "In 5s": 2, "the rest": 3}, "states_at_the_fermi_level_per_eV_per_atom_of_its_element": {"Ru 4d": 0.42, "Nb 4d": 0.44, "In 5s": 0.032, "In 5p": 0.038}}, "ground_state": {"method": "r²SCAN", "program": "our DFT code", "energy_above_hull_meV_per_atom": 38, "magnetic_order": "none"}, "notes_on_the_results": {"notes": ["Within 1.5 eV of the Fermi level the density of states, per eV and atom and averaged over about 0.1 eV, is highest (1.80) at +0.60 eV. It stays above half of that from +0.18 to +1.28 eV. Within 1.5 eV of the Fermi level it is lowest (0.100) at −0.30 eV.", "The remaining notes are on the crystal's structure and ground state.", "The crystal lies 38 meV per atom above another structure of this formula, one from the Materials Project in space group Fm-3m."]}, "run_times": {"this_property": ["Our DFT code, r²SCAN single point with density of states (4 atoms, 726 k-points, 4,851-point k-mesh for the density of states): 29 s on 4 vCPUs (Intel Xeon)."]}}